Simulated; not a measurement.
{"material": "GaN with Nd on 8.33% of the cation sites, stress-free", "series": ["GaN with 4 X on cation sites, in a cell of 48 formula units, stress-free: the element X changes", "GaN with n Nd on cation sites, in a cell of 48 formula units, stress-free: the number n changes"], "method": "Plane-wave PAW DFT in our DFT code, with static nuclei, in a neutral periodic cell of 48 formula units, Ga44Nd4N48. Structures were searched with the learned potential PET-MAD, which also proposed the steps, and relaxed on r²SCAN+rVV10's forces at the k-point (¼, ¼, ¼). Values in r²SCAN, PBEsol and LDA are each relaxed again in that functional, on its own lattice, and HSE06's are single points on the r²SCAN+rVV10 structures. Energies, gaps and charges are taken on four k-points that include Γ, after a search for lower electronic states, which also tries spin in the main method, and in the others if the gap is narrow. A gap is between the last filled and the first empty level there, a defect's included. The smooth cutoff is centred at 570 eV, or 510 eV in HSE06. The cell's size and c/a are free, and it keeps its hexagonal or cubic shape. The cations are in one fixed quasi-random arrangement. The 4f shell of Nd is held in the core. Coordinations are Hoppe's effective ones, with their weighted bond lengths. The layered structure is the wurtzite's own cell, relaxed with each column's mean buckling held at zero, so it needn't be a minimum. Rock salt and zinc blende have a quasi-random arrangement of their own. Two cells' levels are lined up by the mean electrostatic potential at their N atoms. There is no vibrational, surface or interface energy.", "known_errors": ["The checks against measurements give mean differences, for r²SCAN+rVV10 unless another method is named. Our marks were set beforehand. A value's is in brackets, and changes between compositions or stresses have to be within 50% of their size, with 80% going the right way.", "The lattice constant a, against AlScN and GaScN films: 0.8% off on 13 values (mark 1%); the changes are 31% off; 9 of 9 go the right way. This met our marks.", "The ratio c/a, against AlScN, AlBN, GaScN and ZnMgO films: 0.9% off on 20 values (mark 1.5%); the changes are 33% off; 12 of 12 go the right way. This met our marks.", "The HSE06 gap, against AlScN, AlBN, AlYN and ZnMgO films: 12% off on 13 values (mark 10%); the changes are 39% off; 7 of 8 go the right way. This missed our marks.", "The dopant's share past which rock salt is lower than wurtzite, against where it first appears in films: 33% off on 4 values (mark 25%). This missed our marks. It's 49% against 35 to 40% in AlScN, 37% against 58% in ZnMgO, and 19% against 30% in AlCrN.", "Other dopants weren't checked, nor the effects of vacancies or strain.", "VASP's r²SCAN+rVV10 differs by 1% on 7 energies (of 339 meV per formula unit on average).", "In undoped crystals, on 33 energies (of 350 meV per formula unit on average), the differences from the RPA are 3% for r²SCAN+rVV10, 5% for r²SCAN, 9% for PBEsol, 6% for LDA and 4% for HSE06.", "A doped cell's stress-free phases are searched twice, the second time harder. So a lower form may remain.", "Another quasi-random arrangement of the dopants changed 36 energies between phases by 5% on average, and 27 meV per formula unit at most."], "energy_over_the_wurtzite_phase_meV_per_formula_unit": {"layered hexagonal (held flat)": {"r²SCAN+rVV10": 431.5, "r²SCAN": 435.8, "PBEsol": 403.6, "LDA": 420.6, "HSE06": 431.1, "methods_agree_on_the_sign": "yes"}, "zinc blende": {"r²SCAN+rVV10": 20.8, "r²SCAN": 21.4, "PBEsol": 19.1, "LDA": 17.9, "HSE06": 27.3, "methods_agree_on_the_sign": "yes"}}, "lowest_of_these": {"r²SCAN+rVV10": "wurtzite", "r²SCAN": "wurtzite", "PBEsol": "wurtzite", "LDA": "wurtzite", "HSE06": "wurtzite"}, "changes": {"from": "GaN, stress-free", "the layered hexagonal (held flat) phase's energy over the wurtzite phase's, in meV per formula unit": {"r²SCAN+rVV10": -58.7, "r²SCAN": -59.6, "PBEsol": -64.5, "LDA": -66.4, "HSE06": -58.6, "methods_agree_on_the_sign": "yes"}, "the zinc blende phase's energy over the wurtzite phase's, in meV per formula unit": {"r²SCAN+rVV10": 7.1, "r²SCAN": 7.4, "PBEsol": 7.5, "LDA": 7.1, "HSE06": 8.4, "methods_agree_on_the_sign": "yes"}, "the wurtzite phase's gap, in eV": {"r²SCAN+rVV10": -0.27, "r²SCAN": -0.27, "PBEsol": -0.25, "LDA": -0.29, "HSE06": -0.26, "methods_agree_on_the_sign": "yes"}, "the wurtzite phase's last filled and first empty levels, in eV": {"HSE06": [-0.11, -0.37]}}, "phases": {"wurtzite": {"search": "PET-MAD relaxed 51 starts, of which 51 kept this phase, and r²SCAN+rVV10 refined 2.", "r²SCAN+rVV10": {"a_A": 3.242, "c_A": 5.236, "c_over_a": 1.615, "mean_u": 0.379, "least_and_most_buckling_of_a_column_A": [0.46, 0.7], "volume_per_cation_site_A3": 23.83, "by_element": {"Ga": {"coordination": 4.0, "bond_A": 1.954, "bader_charge_e": 1.65}, "Nd": {"coordination": 4.0, "bond_A": 2.282, "bader_charge_e": 1.89}, "N": {"coordination": 3.8, "bond_A": 1.961, "bader_charge_e": -1.67}}}, "r²SCAN": {"a_A": 3.25, "c_A": 5.248}, "PBEsol": {"a_A": 3.247, "c_A": 5.241}, "LDA": {"a_A": 3.217, "c_A": 5.196}, "gap_eV": {"r²SCAN+rVV10": 2.1, "r²SCAN": 2.09, "PBEsol": 1.64, "LDA": 1.84, "HSE06": 3.0}}, "layered hexagonal (held flat)": {"r²SCAN+rVV10": {"a_A": 3.373, "c_A": 4.775, "c_over_a": 1.416, "mean_u": 0.5, "least_and_most_buckling_of_a_column_A": [0.0, 0.0], "volume_per_cation_site_A3": 23.53, "by_element": {"Ga": {"coordination": 3.6, "bond_A": 1.951, "bader_charge_e": 1.68}, "Nd": {"coordination": 4.5, "bond_A": 2.299, "bader_charge_e": 1.89}, "N": {"coordination": 3.4, "bond_A": 1.955, "bader_charge_e": -1.7}}}, "r²SCAN": {"a_A": 3.372, "c_A": 4.834}, "PBEsol": {"a_A": 3.382, "c_A": 4.763}, "LDA": {"a_A": 3.353, "c_A": 4.712}, "gap_eV": {"r²SCAN+rVV10": 1.68, "r²SCAN": 1.67, "PBEsol": 1.23, "LDA": 1.46, "HSE06": 2.46}, "last_filled_and_first_empty_levels'_shifts_from_the_wurtzite_phase_eV": {"HSE06": [0.46, -0.08]}}, "rock salt": {"search": "PET-MAD relaxed 27 starts, of which 0 kept this phase, and r²SCAN+rVV10 refined 2.", "not_found": "In r²SCAN+rVV10 it distorted past our own limit of 0.40 Å rms. It ended 0.41 Å rms from that lattice's sites. That end lies at +749.9 meV per formula unit from the wurtzite phase."}, "zinc blende": {"search": "PET-MAD relaxed 51 starts, of which 51 kept this phase, and r²SCAN+rVV10 refined 2.", "r²SCAN+rVV10": {"a_A": 4.567, "volume_per_cation_site_A3": 23.81, "by_element": {"Ga": {"coordination": 4.0, "bond_A": 1.954, "bader_charge_e": 1.64}, "Nd": {"coordination": 4.0, "bond_A": 2.281, "bader_charge_e": 1.87}, "N": {"coordination": 3.8, "bond_A": 1.961, "bader_charge_e": -1.66}}}, "r²SCAN": {"a_A": 4.577}, "PBEsol": {"a_A": 4.573}, "LDA": {"a_A": 4.531}, "gap_eV": {"r²SCAN+rVV10": 2.07, "r²SCAN": 2.07, "PBEsol": 1.62, "LDA": 1.82, "HSE06": 2.95}, "last_filled_and_first_empty_levels'_shifts_from_the_wurtzite_phase_eV": {"HSE06": [-0.07, -0.12]}}}, "r²SCAN+rVV10_structure_of_the_wurtzite_phase": {"cell_A": [[9.727, 0.0, 0.0], [0.0, 11.232, 0.0], [0.0, 0.0, 10.471]], "fractional_positions": {"Ga": "0.9986 0.0028 0.0002; 0.1644 0.2508 0.9983; 0.0019 0.1673 0.2506; 0.1561 0.4148 0.2455; 0.9930 0.9995 0.5003; 0.1584 0.2522 0.5000; 0.9994 0.1672 0.7492; 0.1618 0.4187 0.7552; 0.9975 0.5010 0.0000; 0.1636 0.7496 0.0006; 0.0030 0.6678 0.2502; 0.1584 0.9159 0.2448; 0.9918 0.4979 0.5013; 0.1568 0.7549 0.5002; 0.0009 0.6647 0.7498; 0.1606 0.9152 0.7580; 0.3317 0.0004 0.0024; 0.5006 0.2461 0.0072; 0.3284 0.1736 0.2460; 0.5085 0.4060 0.2480; 0.5084 0.2435 0.4930; 0.3295 0.1588 0.7547; 0.3300 0.5027 0.0121; 0.4948 0.7533 0.9931; 0.3276 0.6816 0.2475; 0.5016 0.9217 0.2427; 0.5071 0.7545 0.5086; 0.3259 0.6715 0.7535; 0.5012 0.9169 0.7567; 0.6692 0.0010 0.9989; 0.8339 0.2489 0.9996; 0.6714 0.1629 0.2494; 0.8372 0.4092 0.2512; 0.6768 0.9962 0.4985; 0.8337 0.2482 0.4993; 0.6688 0.1566 0.7473; 0.8402 0.4151 0.7517; 0.6697 0.4958 0.0029; 0.8399 0.7542 0.9959; 0.8404 0.9219 0.2493; 0.6800 0.4980 0.5056; 0.8363 0.7505 0.5074; 0.6729 0.6703 0.7521; 0.8369 0.9174 0.7508", "Nd": "0.3354 0.9997 0.4933; 0.5008 0.4074 0.7520; 0.3294 0.5041 0.4773; 0.6654 0.6715 0.2481", "N": "0.0007 0.0064 0.1858; 0.1632 0.2520 0.1837; 0.9979 0.1630 0.4393; 0.1342 0.4060 0.4278; 0.0004 0.0020 0.6891; 0.1674 0.2507 0.6905; 0.9996 0.1674 0.9364; 0.1654 0.4179 0.9443; 0.9953 0.5025 0.1864; 0.1620 0.7507 0.1857; 0.9972 0.6624 0.4397; 0.1384 0.9099 0.4281; 0.0003 0.4989 0.6894; 0.1617 0.7536 0.6891; 0.0006 0.6653 0.9362; 0.1635 0.9165 0.9454; 0.3289 0.0044 0.1957; 0.5021 0.2415 0.1913; 0.3300 0.1959 0.4281; 0.5306 0.4054 0.4378; 0.3284 0.9927 0.7126; 0.4982 0.2149 0.6756; 0.3325 0.1682 0.9426; 0.4956 0.4161 0.9687; 0.3330 0.5030 0.2063; 0.4759 0.7658 0.1732; 0.3336 0.7044 0.4324; 0.5312 0.9063 0.4258; 0.3126 0.5114 0.6956; 0.4991 0.7504 0.6971; 0.3295 0.6668 0.9410; 0.5013 0.9207 0.9420; 0.6713 0.9995 0.1851; 0.8366 0.2457 0.1877; 0.6735 0.1597 0.4360; 0.8348 0.4124 0.4382; 0.6698 0.9925 0.6878; 0.8315 0.2487 0.6882; 0.6664 0.1676 0.9367; 0.8345 0.4143 0.9383; 0.6727 0.4778 0.1847; 0.8585 0.7644 0.1791; 0.6694 0.6645 0.4660; 0.8359 0.9127 0.4378; 0.6904 0.5092 0.6899; 0.8389 0.7533 0.6942; 0.6677 0.6670 0.9456; 0.8345 0.9197 0.9367"}}, "notes_on_the_results": {"doubts": ["In the r²SCAN+rVV10 relaxation's own k-point and electronic state, the zinc blende phase lies at 22.9 meV per formula unit, and not 20.8."]}, "run_times": ["one phase's search with PET-MAD, and its r²SCAN+rVV10 relaxations in our DFT code, 6 runs (96 atoms): 125 to 1,886 s each on 8 vCPUs (AMD EPYC, Intel Xeon).", "one route's r²SCAN+rVV10 relaxations and elastic bands in our DFT code, with starts and steps from PET-MAD (96 atoms): 1,623 s on 8 vCPUs (Intel Xeon).", "r²SCAN+rVV10 single points in our DFT code, with a search for lower electronic states and Bader charges (96 atoms): 1,725 s on 8 vCPUs (Intel Xeon).", "the phases, bands and saddle relaxed again in r²SCAN, in our DFT code, with steps from PET-MAD (96 atoms): 1,003 s on 8 vCPUs (AMD EPYC).", "r²SCAN single points in our DFT code, with a search for lower electronic states (96 atoms): 524 s on 8 vCPUs (Intel Xeon).", "the phases, bands and saddle relaxed again in PBEsol, in our DFT code, with steps from PET-MAD (96 atoms): 869 s on 8 vCPUs (Intel Xeon).", "PBEsol single points in our DFT code, with a search for lower electronic states (96 atoms): 387 s on 8 vCPUs (Intel Xeon).", "the phases, bands and saddle relaxed again in LDA, in our DFT code, with steps from PET-MAD (96 atoms): 1,034 s on 8 vCPUs (AMD EPYC).", "LDA single points in our DFT code, with a search for lower electronic states (96 atoms): 270 s on 8 vCPUs (Intel Xeon).", "HSE06 single points in our DFT code, with a search for lower electronic states (96 atoms): 3,567 s on 16 vCPUs (Intel Xeon)."]}